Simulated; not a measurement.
{"property": "adsorption energy", "adsorbate": "SF6", "adsorbate_name": "sulfur hexafluoride", "adsorbate_formula": "F6S", "surface": "Ru(0001), with a quarter layer of O in hcp hollows (2×2)", "series": ["Adsorption of fluorinating gases on Ru(0001), with a quarter layer of O in hcp hollows (2×2), changing the gas", "Adsorption of compounds of S on Ru(0001), with a quarter layer of O in hcp hollows (2×2), changing the ligands", "Adsorption of the compounds MF6 on Ru(0001), with a quarter layer of O in hcp hollows (2×2), changing the central atom M", "Adsorption of SF6 on metals with adsorbed O, changing the metal, with its usual cover of O", "Adsorption of SF6 on the metals, nitrides and oxides that meet in selective deposition, changing the surface", "Adsorption of SF6 on Ru(0001), changing how the surface is ended"], "definition": "The energy of the slab with one adsorbate, less those of the relaxed clean slab and the free adsorbate, so that a negative one means binding. It has no zero-point, thermal or spin–orbit term.", "method": "Plane-wave PAW DFT, with a dipole correction and Gaussian smearing of 0.2 eV, extrapolated to none. r²SCAN+rVV10 relaxed the slabs at a cutoff of 570 eV with a shifted 2×2 mesh, and their energies are single points with a shifted 3×3 mesh. rev-vdW-DF2 and vdW-DF2 each relaxed the lowest structure and its references again, with no search of its own (so a looser form may be lower in it) and with the slab scaled to its own lattice, at 510 eV (570 for vdW-DF2). The free adsorbate is in a box, at Γ with 0.01 eV of smearing. The DFT code's cutoffs are the middle of a smooth edge, and its single points have its search for lower electronic states. The slab's runs have no spin.", "slab": "The slab was cut from the bulk crystal, with 4 atomic layers. The lowest 2 are held at the bulk's places. Its cell has 64 Ru and 4 O, and one adsorbate on one side, which is 0.99 per nm².", "search": "The learned potential PET-MAD with D3 and another learned potential proposed poses from 240 starts and 48 further moves. DFT took a few steps in 12 trials, and went on to relax 5. The search was for the whole molecule, and didn't look for its reactions, whose products may lie much lower. Starts were put in contact, so a barrier may lie between the gas and a structure here.", "known_errors": "This sort of face wasn't checked against measurements. On others r²SCAN+rVV10 mostly bound small adsorbates too strongly, with mean errors of 23% for atoms, radicals and CO on bare metals, 31% for other molecules there and 41% on bare conducting compounds. Against the RPA on its own structures, on Cu, Ru, Mo and TiN, r²SCAN+rVV10 bound molecules more strongly by 0.42 eV on average (44%, in 38 cases), and atoms and radicals by 0.45 eV (12%, in 17). rev-vdW-DF2 did so by 21% and 13%. In 70 random cases, two searches that were at least as thorough as this one differed by over 0.05 eV in five (by up to 1.2 eV, or about 50%), and in a sixth only one of them found a minimum with the molecule whole. So a lower structure is missed in a few per cent or more. In 25 cases, 1.3 to 2 times the area moved the energy by 0.02 eV on average (1%), and 0.19 at most. On ten metallic faces two more held layers moved CO's and O's energies by 0.06 eV on average (2%), and by 0.13 at most.", "adsorption_energy_eV": {"r²SCAN+rVV10": -0.39, "rev-vdW-DF2": -0.25, "vdW-DF2": null}, "why_null": {"vdW-DF2": "It didn't keep this form in that functional. It is split into F3S (with no bond to the surface) and 3 × F (bonded to the surface's Ru). Within the adsorbate 3 S–F bonds opened."}, "agreement": "The 2 functionals agree on the sign. They span 0.14 eV, or 36% of r²SCAN+rVV10's value.", "lower_product_from_another_start": {"about": "So in r²SCAN+rVV10 the whole adsorbate is at best metastable. The barrier to this wasn't calculated and may be high, and other products may lie lower.", "binding": "It is split into F3S (with no bond to the surface) and 3 × F (bonded to the surface's Ru). Within the adsorbate 3 S–F bonds opened. Within the slab 2 Ru–O bonds opened and 2 Ru–O bonds formed.", "energy_from_the_same_zero_eV": {"r²SCAN+rVV10": -2.05, "rev-vdW-DF2": -2.2, "vdW-DF2": -3.08}}, "in_r²SCAN+rVV10": {"geometry": {"about": "A bond here is a distance within 0.4 Å of the sum of two covalent radii, or 0.3 Å with H, and a partial one within about 0.7 Å.", "binding": "Its F is near enough to the surface's Ru for a long or partial bond.", "bonds_to_the_surface": {"adsorbate F (which had bonds to 1 S) to surface Ru": {"ang": [2.65], "bond_index_ICOBI": [0.04]}}, "height_of_its_lowest_F_over_the_outermost_O_ang": 1.4, "its_most_changed_bonds_free_and_adsorbed_ang": {"S–F": [[1.574, 1.605], [1.574, 1.567], [1.574, 1.57], [1.574, 1.571]]}, "largest_move_in_the_slab_but_for_H_ang": {"O": 0.01}, "shortest_distance_to_its_periodic_images_ang": 8.12}, "parts_of_the_energy_eV": {"straining_the_slab": 0.0, "straining_the_adsorbate": 0.02, "joining_the_two_in_those_shapes": -0.41}, "rVV10's_term_within_the_whole_eV": -0.3, "bader_charges_e": {"net_on_the_adsorbate's_atoms": -0.04, "at_its_closest_bonds_before_and_after": {"adsorbate F (which had bonds to 1 S)": [-0.69, -0.71], "surface Ru": [-0.01, 0.04]}}, "dipole_of_the_free_adsorbate_debye": 0.0, "work_function_clean_and_covered_eV": [5.29, 4.99], "d_band_centre_of_the_clean_site_from_the_fermi_level_eV": {"Ru": -1.64}, "structure": {"about": "In Å, from the slab's nearest atom, with z along the outward normal.", "cell_ang": [[10.788, 0.0, 0.0], [-5.394, 9.343, 0.0], [0.0, 0.0, 28.0]], "adsorbate": ["S 0.33 -0.21 4.01", "F 0.60 -1.65 3.44", "F 1.73 0.26 3.46", "F 0.99 -0.62 5.37", "F -0.34 0.20 2.62", "F -1.07 -0.68 4.53", "F 0.05 1.23 4.55"], "nearest_atoms_of_the_slab": ["Ru 0.00 0.00 0.00", "O 2.71 -1.56 1.22", "O 0.01 3.10 1.22", "O -2.68 -1.56 1.22", "Ru -1.43 2.29 0.08", "Ru -2.70 0.09 0.08", "Ru 1.28 -2.39 0.09", "Ru 2.71 0.09 0.09", "Ru 1.44 2.29 0.09", "Ru -1.26 -2.39 0.09"]}}, "as_the_other_functionals_relaxed_it": {"rev-vdW-DF2": {"lattice_longer_by_percent": 0.5, "binding": "No atom of it is within bonding distance of the surface, and it has no ordinary hydrogen bond.", "distance_from_its_F_to_Ru_ang": 2.84}}, "orbital_levels_from_the_vacuum_eV": {"about": "An empty level within 1.2 eV of the vacuum is left out.", "r²SCAN+rVV10": {"free_adsorbate": {"highest_filled": -10.69, "lowest_empty": -2.46}}}, "runs_below": "They are those on the slab with its adsorbate, and any that ran out of memory. The references' had like inputs, and are left out with their warnings. The first steps were stopped after six on purpose, which the DFT code can call a failure.", "run_times": ["relaxations with a learned potential, and not DFT (75 atoms): 12 s on one shared H100.", "search for poses with the learned potential PET-MAD-S 1.6.0 and D3 (75 atoms): 1,018 s on 16 vCPUs (AMD EPYC).", "r²SCAN+rVV10 first steps from several poses in the DFT code, 4 runs (75 atoms): 531 to 2,552 s each on 8 vCPUs (Intel Xeon).", "r²SCAN+rVV10 relaxation, 4 runs (75 atoms): 172 to 808 s each on 8 vCPUs (AMD EPYC).", "r²SCAN+rVV10 single point, 3 runs (75 atoms): 568 to 1,061 s each on 8 vCPUs (AMD EPYC, Intel Xeon).", "rev-vdW-DF2 relaxation, 2 runs (75 atoms): 341 to 608 s each on 8 vCPUs (Intel Xeon).", "rev-vdW-DF2 single point, 2 runs (75 atoms): 117 to 141 s each on 8 vCPUs (AMD EPYC).", "vdW-DF2 relaxation, 2 runs (75 atoms): 758 to 2,687 s each on 8 vCPUs (Intel Xeon).", "vdW-DF2 single point, 2 runs (75 atoms): 133 to 134 s each on 8 vCPUs (Intel Xeon)."]}